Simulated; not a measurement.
{"formula": "K2CeMnO4", "space_group": "P2/m", "property": "altermagnetism and spin splitting", "method": {"name": "r²SCAN+U (U = 1 eV on Ce and 1.7 eV on Mn)", "program": "dft", "known_error": "Its classing of a given order agreed with a second analysis for all 137 antiferromagnets in our tests, so it is as sure as the calculated order and structure."}, "notes": ["These values belong to the calculated collinear order, which may well not be the real one, and another order would have others.", "The remaining notes are on the crystal's structure and ground state.", "In our tests on oxides of divalent Mn or Ni, the gap in r²SCAN with a U was mostly too narrow, by up to 1.8 eV.", "r²SCAN+U can choose the wrong magnetic order, or give one to a crystal that really has none."], "structure": {"cell": {"a": 5.725, "b": 3.518, "c": 6.457, "beta": 107.45}, "sites": [["K", "1a", 0, 0, 0], ["K", "1e", 0.5, 0.5, 0], ["Ce", "1f", 0, 0.5, 0.5], ["Mn", "1g", 0.5, 0, 0.5], ["O", "2m", 0.2295, 0, 0.6899], ["O", "2n", 0.2634, 0.5, 0.3134]], "relaxed_in": "r²SCAN+U (U = 1 eV on Ce and 1.7 eV on Mn)", "starting_structure": "a calculated one from the Alexandria database"}, "values": {"is_altermagnet": false, "largest_spin_moment_within_a_sphere_μB": 4.3}, "ground_state": {"method": "r²SCAN+U", "program": "dft", "energy_above_hull_meV_per_atom": 50, "magnetic_order": "antiferromagnetic"}, "notes_on_the_results": {"notes": ["In the calculated order, spins are parallel out to 3.52 Å, and opposed in all of the Mn–Mn pairs at 5.72 Å and in all at 6.46 Å. The real crystal's pattern can be another.", "It isn't an altermagnet, since a translation takes one spin's atoms to the other's, which makes the two spins' bands the same at every k-point. None of the orders that were searched is one."]}}